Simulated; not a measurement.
{"formula": "Sr2SmNbO6", "space_group": "P2_1/c", "property": "elastic stiffness", "method": {"name": "r²SCAN, from the stresses under strains of about 1% with the atoms relaxed, at 0 K", "program": "our DFT code", "known_error": "In our tests of r²SCAN on semiconductors and insulators without moments, the bulk modulus was typically 6% from the measured one (167 crystals), and the shear modulus 4%, mostly too high (57)."}, "notes": ["The constants are the independent ones, in Voigt's notation, with x along a and y in the plane of a and b.", "The first three moduli are a polycrystal's, as Hill's means of Reuss's and Voigt's bounds, and they give the sound speeds and the Debye temperature. The hydrostatic bulk modulus is a single crystal's, in the limit of zero pressure. The minimum conductivity is Cahill's estimate of what vibrations alone would carry in the same solid fully disordered, at high temperature, and isn't the crystal's.", "An elastically stable crystal can still have unstable vibrations.", "With 4f held in the core, any softening from those electrons' order or their response to a strain is left out. In our tests on 19 such crystals of trivalent lanthanides, eight of them elements, the bulk modulus was typically 4% from the measured one.", "The remaining notes are on the crystal's structure and ground state.", "Sm is calculated as trivalent, with its 4f electrons held in the core, so their moment and levels are left out. Its PAW file is pslibrary's, regenerated with an added f projector that was set by agreement with VASP.", "Sm's empty 4f level may really lie below the conduction band, and narrow the gap.", "The gap in r²SCAN is usually too narrow, unless a real 4f level lies inside it."], "caution": "The crystal's structure or ground state is in some doubt; see the notes after the results.", "structure": {"cell": {"a": 5.845, "b": 5.969, "c": 10.15, "beta": 124.89}, "sites": [["Sr", "4e", 0.2599, 0.0428, 0.7491], ["Sm", "2a", 0, 0, 0], ["Nb", "2d", 0.5, 0, 0.5], ["O", "4e", 0.1789, 0.0313, 0.2695], ["O", "4e", 0.2712, 0.6898, 0.0454], ["O", "4e", 0.3653, 0.2258, 0.0515]], "relaxed_in": "r²SCAN", "starting_structure": "a calculated one from the Materials Project"}, "values": {"bulk_modulus_GPa": 143, "shear_modulus_GPa": 71.3, "young_modulus_GPa": 183, "poisson_ratio": 0.29, "elastically_stable": true, "elastic_constants_GPa": {"C11": 225, "C12": 117, "C13": 87.3, "C22": 237, "C23": 80.7, "C33": 253, "C44": 73.9, "C55": 64.0, "C66": 82.2, "C15": -1.6, "C25": 10.1, "C35": -11.7, "C46": 8.5}, "density_g_per_cm3": 5.88, "hydrostatic_bulk_modulus_GPa": 143, "bulk_modulus_bounds_GPa": [143, 143], "shear_modulus_bounds_GPa": [69.9, 72.7], "universal_anisotropy_index": 0.2, "bulk_over_shear_modulus": 2.0, "young_moduli_along_x_y_z_GPa": [157, 168, 210], "linear_compressibilities_along_x_y_z_per_TPa": [2.34, 2.23, 2.44], "longitudinal_sound_speed_km_per_s": 6.36, "transverse_sound_speed_km_per_s": 3.48, "mean_sound_speed_km_per_s": 3.88, "debye_temperature_K": 474, "minimum_lattice_thermal_conductivity_W_per_m_K": 1.2}, "ground_state": {"method": "r²SCAN", "program": "our DFT code", "energy_above_hull_meV_per_atom": 0, "magnetic_order_without_4f_moments": "none"}, "notes_on_the_results": {"notes": ["The remaining notes are on the crystal's structure and ground state.", "Learned potentials relaxed some other structures of this formula and put them higher, and DFT didn't calculate them, so one may still be lower."]}, "run_times": {"this_property": ["Our DFT code, r²SCAN relaxation in a fixed cell for the elastic constants, 8 runs (20 atoms, 72 k-points): from 33 s (4 steps) to 1.7 min (5 steps) on 4 vCPUs, summing to 8.2 min.", "Our DFT code, r²SCAN relaxation in a fixed cell for the elastic constants (20 atoms, 72 k-points, 1 step): 3 s on one H100 GPU.", "Together these used 33 vCPU-minutes and 3 s of an H100."]}}